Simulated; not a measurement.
{"material": "amorphous Si₅₂B₃₄Mg₁₄ oxide", "family": "silicate glasses and oxynitrides", "design": {"base": "Si", "second": "B", "second_percent": 34, "third": "Mg", "third_percent": 14, "fourth": null, "fourth_percent": 0, "nitrogen": 0}, "nominal_atomic_percent": {"B": 12.64, "Mg": 5.2, "O": 62.83, "Si": 19.33}, "method": "One cell of this glass, which learned potentials quenched from the melt and DFT then relaxed. One cell's values scatter about the glass's. Springs kept the hot anions from pairing. So fast a quench leaves more disorder than a real glass has, and the composition may really crystallise or unmix. VASP then calculated the cells in r²SCAN+rVV10 at one k-point, without spin. A cell counts as relaxed if no force is over 0.15 eV/Å. A learned potential proposes how the ions follow a strain or a field, and directions in which it slides are pinned. That can leave one cell's modulus a fifth too high. The moduli are Voigt's averages, an upper bound. Neighbours are counted within 1.32 times the cation's usual distance to its three nearest anions, and their means are over the cations. The mean bond length averages each kind of bond's median. The formation energy is from the elements' crystals and molecules, whose runs had their own cutoff and k-meshes, with no correction. The electrons' responses are plain r²SCAN's. The spectrum is of independent electrons on a finer mesh, with the empty bands raised by HSE06's shift. Tauc's line is fitted where α is 30,000 to 200,000 per cm, and no gap is given where it ends well below the cells' lowest transitions. The index is at 633 nm, from ε∞ in a finite field, with that spectrum's dispersion.", "check_against_measurements": {"summary": "Against measurements on dense films and bulk glasses of oxides and oxynitrides, this method's mean error, and its root-mean-square error in a change, were: density 1% low and 5% (45 cases); Young's modulus 18% low and 21% (29 cases); index 1% high and 3% (34 cases); dielectric constant κ 3% low and 37% (76 cases); Tauc gap 13% low and 23% (31 cases, and 1 with no value). Over amorphous materials of all sorts, they were 1% high and 2% for 50 bond lengths, and 1% high and 13% for 53 coordination numbers. No formation energy or thermal conductivity was compared.", "properties": {"density": {"bar": "met", "least_change_taken_as_resolved": "12%"}, "Young's modulus": {"bar": "missed, with an error in a change of 21% (23% among films), against a bar of 11% and 64% for predicting no change", "least_change_taken_as_resolved": "26%"}, "refractive index": {"bar": "missed, with an error in a change of 4.1% among films, against a bar of 3.5% and 19% for predicting no change", "least_change_taken_as_resolved": "7%"}, "dielectric constant κ": {"bar": "missed, with an error in a change of 37% (45% among films), against a bar of 15% and 90% for predicting no change", "least_change_taken_as_resolved": "57%"}, "Tauc gap": {"bar": "missed, with an error in a change of 23%, against a bar of 9% and 39% for predicting no change", "least_change_taken_as_resolved": "26%"}, "mean bond length": {"bar": "missed, with an error in a change of 2.7% among films, against a bar of 2% and 22% for predicting no change", "least_change_taken_as_resolved": "4%"}, "mean coordination number": {"bar": "missed, with an error in a change of 13% (15% among films), against a bar of 10% and 69% for predicting no change", "least_change_taken_as_resolved": "17%"}}}, "atoms_in_the_cell": {"B": 12, "Mg": 5, "O": 61, "Si": 19}, "density_g_per_cm3": 2.353, "youngs_modulus_gpa": 56.436, "mean_coordination": 3.639, "mean_bond_length_angstrom": 1.6, "formation_energy_ev_per_atom": -2.796, "static_dielectric_constant": 5.067, "refractive_index": 1.524, "tauc_gap_ev": 6.745, "bulk_modulus_gpa": 38.798, "shear_modulus_gpa": 22.439, "electronic_dielectric_constant": 2.295, "hse06_gap_between_levels_at_gamma_ev": 5.653, "failures": [], "structure_from_the_learned_potential": {"cubic_cell_side_angstrom": 10.777, "positions_angstrom": {"B": [[0.033, 5.854, 9.93], [0.084, 7.7, 3.402], [4.453, 1.147, 7.206], [9.822, 0.586, 3.231], [2.057, 3.144, 5.242], [4.515, 5.54, 8.848], [6.985, 7.899, 3.778], [2.98, 0.816, 5.187], [4.861, 10.389, 10.736], [8.147, 4.108, 6.635], [5.227, 1.635, 9.505], [6.178, 2.325, 2.682]], "Mg": [[6.163, 8.147, 9.31], [2.525, 3.087, 8.489], [9.209, 9.806, 7.943], [4.053, 0.374, 2.427], [9.558, 7.26, 6.093]], "O": [[1.4, 8.597, 0.26], [7.514, 9.142, 3.841], [8.122, 0.821, 7.81], [2.612, 6.795, 1.881], [0.335, 7.213, 7.137], [5.266, 6.54, 8.769], [0.76, 2.643, 7.839], [0.133, 0.579, 0.483], [5.508, 1.323, 3.184], [6.482, 2.164, 9.279], [9.948, 7.34, 4.266], [9.864, 10.438, 4.225], [2.256, 10.723, 9.88], [9.115, 2.81, 9.21], [4.251, 1.736, 8.444], [1.193, 8.576, 3.66], [4.391, 9.874, 1.09], [6.718, 7.319, 2.577], [2.324, 8.709, 6.061], [1.004, 3.664, 2.112], [7.423, 7.267, 0.081], [2.854, 3.822, 6.154], [9.445, 4.052, 6.976], [3.762, 8.078, 3.865], [7.939, 5.13, 1.686], [9.804, 6.772, 9.955], [0.05, 7.223, 2.099], [2.594, 5.892, 4.529], [5.559, 3.321, 1.917], [5.565, 5.681, 0.731], [7.366, 2.989, 6.433], [3.834, 4.482, 8.909], [9.532, 4.142, 3.481], [3.35, 0.764, 6.498], [0.01, 9.693, 8.955], [8.791, 9.082, 6.215], [5.402, 9.815, 9.654], [2.302, 8.349, 8.603], [2.855, 6.339, 7.079], [9.303, 9.1, 0.479], [0.019, 4.781, 9.12], [6.971, 4.766, 4.07], [4.833, 1.105, 10.664], [0.924, 3.684, 4.756], [3.011, 10.52, 4.292], [2.486, 1.967, 4.671], [5.681, 0.977, 6.686], [8.096, 8.549, 8.893], [1.731, 2.594, 10.413], [2.45, 1.467, 1.541], [1.1, 5.988, 10.766], [4.959, 5.364, 5.789], [6.68, 7.243, 4.957], [4.523, 5.52, 3.011], [3.339, 4.156, 1.033], [8.376, 0.585, 10.397], [10.583, 1.705, 3.349], [7.547, 2.598, 2.835], [7.606, 5.372, 6.447], [9.042, 0.328, 2.145], [7.771, 0.574, 5.259]], "Si": [[0.097, 3.275, 3.417], [7.228, 1.372, 6.51], [8.473, 9.917, 4.893], [7.997, 4.144, 2.983], [9.431, 10.696, 0.648], [6.464, 5.675, 5.288], [2.51, 8.936, 4.498], [1.845, 7.637, 7.214], [10.291, 3.503, 8.272], [4.746, 4.643, 1.663], [6.937, 6.351, 1.316], [1.281, 7.209, 1.058], [1.632, 0.984, 0.126], [1.421, 9.306, 9.561], [8.778, 7.971, 10.221], [2.168, 3.104, 1.166], [3.333, 5.388, 5.891], [3.363, 6.612, 3.276], [8.019, 1.646, 9.261]]}}, "structure_relaxed_by_dft": {"cubic_cell_side_angstrom": 10.751, "positions_angstrom": {"B": [[0.043, 5.84, 9.886], [0.064, 7.661, 3.4], [4.449, 1.143, 7.193], [9.81, 0.58, 3.236], [2.049, 3.136, 5.251], [4.53, 5.542, 8.835], [6.956, 7.882, 3.746], [2.968, 0.809, 5.177], [4.842, 10.391, 10.713], [8.148, 4.1, 6.595], [5.217, 1.655, 9.485], [6.15, 2.305, 2.694]], "Mg": [[6.149, 8.16, 9.282], [2.544, 3.098, 8.461], [9.194, 9.781, 7.9], [4.022, 0.37, 2.441], [9.519, 7.194, 6.097]], "O": [[1.389, 8.593, 0.279], [7.501, 9.118, 3.809], [8.121, 0.823, 7.782], [2.608, 6.784, 1.885], [0.32, 7.177, 7.15], [5.267, 6.553, 8.725], [0.79, 2.629, 7.79], [0.129, 0.574, 0.484], [5.463, 1.32, 3.218], [6.476, 2.172, 9.249], [9.898, 7.312, 4.266], [9.865, 10.392, 4.221], [2.257, 10.707, 9.849], [9.117, 2.808, 9.174], [4.238, 1.748, 8.424], [1.183, 8.533, 3.649], [4.368, 9.861, 1.088], [6.686, 7.297, 2.547], [2.293, 8.686, 6.058], [0.993, 3.667, 2.124], [7.404, 7.243, 0.063], [2.852, 3.805, 6.172], [9.448, 4.045, 6.932], [3.756, 8.05, 3.879], [7.918, 5.106, 1.667], [9.783, 6.755, 9.91], [0.038, 7.185, 2.092], [2.588, 5.858, 4.524], [5.541, 3.299, 1.911], [5.542, 5.657, 0.712], [7.364, 2.985, 6.388], [3.851, 4.481, 8.91], [9.497, 4.14, 3.492], [3.352, 0.746, 6.481], [0.007, 9.678, 8.936], [8.769, 9.029, 6.194], [5.385, 9.836, 9.615], [2.292, 8.322, 8.601], [2.85, 6.324, 7.076], [9.274, 9.073, 0.481], [0.044, 4.769, 9.074], [6.939, 4.747, 4.053], [4.819, 1.139, 10.654], [0.916, 3.683, 4.773], [2.981, 10.487, 4.278], [2.482, 1.966, 4.663], [5.682, 0.975, 6.682], [8.074, 8.541, 8.859], [1.705, 2.603, 10.383], [2.439, 1.47, 1.539], [1.107, 5.98, 10.73], [4.953, 5.339, 5.794], [6.632, 7.229, 4.924], [4.521, 5.499, 3.009], [3.32, 4.151, 1.038], [8.352, 0.598, 10.378], [10.555, 1.708, 3.361], [7.526, 2.577, 2.829], [7.61, 5.373, 6.415], [9.021, 0.328, 2.152], [7.767, 0.56, 5.229]], "Si": [[0.091, 3.277, 3.431], [7.224, 1.368, 6.475], [8.466, 9.871, 4.871], [7.971, 4.128, 2.972], [9.4, 10.67, 0.655], [6.446, 5.663, 5.271], [2.492, 8.905, 4.494], [1.83, 7.612, 7.213], [10.293, 3.493, 8.226], [4.733, 4.622, 1.657], [6.915, 6.327, 1.293], [1.278, 7.191, 1.059], [1.623, 0.991, 0.122], [1.418, 9.292, 9.548], [8.759, 7.949, 10.181], [2.143, 3.107, 1.163], [3.328, 5.367, 5.893], [3.359, 6.588, 3.277], [8.011, 1.652, 9.231]]}}, "run_times": ["melt and quench on the learned potential PET-MAD-S 1.6 (with VASP's single points, to correct its pressure), 6 runs (97 to 102 atoms): 6,387 to 7,023 s each on 4 vCPUs (AMD EPYC).", "r²SCAN+rVV10 relaxation in VASP, 6 runs (97 to 102 atoms): 212 to 737 s each on 16 vCPUs (AMD EPYC, Intel Xeon).", "r²SCAN response to a field in VASP, 4 runs (97 to 102 atoms): 630 to 1,259 s each on 16 vCPUs (AMD EPYC, Intel Xeon).", "r²SCAN+rVV10 force constants in VASP, 4 runs (97 to 102 atoms): 405 to 992 s each on 16 vCPUs (AMD EPYC).", "r²SCAN+rVV10 elastic constants in VASP, 6 runs (97 to 102 atoms): 483 to 1,177 s each on 16 vCPUs (AMD EPYC, Intel Xeon).", "HSE06 levels in VASP, 4 runs (97 to 102 atoms): 94 to 163 s each on 16 vCPUs (AMD EPYC, Intel Xeon).", "r²SCAN optical spectrum in VASP, 4 runs (97 to 102 atoms): 259 to 690 s each on 16 vCPUs (AMD EPYC, Intel Xeon).", "r²SCAN response to a field in VASP (again, by damped steps, as the Born charges had missed their sum rule), 2 runs (97 to 102 atoms): 1,918 to 2,398 s each on 16 vCPUs (AMD EPYC)."]}